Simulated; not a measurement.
{"material": "amorphous SiO₂/largely crystalline HfO₂ with an oxide layer of Pr", "family": "dipole layers between amorphous silica and largely crystalline hafnia", "design": {"dopant": "Pr", "codopant": null, "share": 50}, "added_cations_1e14_per_cm2": {"Pr": 7.26}, "method": "Learned potentials made this structure. NEP89 quenched the two films, and PET-MAD relaxed them, and then, with every mass set to 25 u, melted the middle of the stack at 5000 K, held it at 3200 K for 4.5 ps, cooled it to 1400 K in 9 ps and then to 100 K, and relaxed it. r²SCAN in our DFT code at 500 eV (PAW, Γ point, dipole correction) then relaxed it for up to 12 steps, towards 0.12 eV/Å. Atoms tagged 0 stayed where the potentials put them, and those tagged 2 moved as one body. The undoped stacks' and crystalline oxides' values were calculated beforehand in our DFT code, with the same PAW files. A threshold shift is the vacuum step of a blank, which is the same stack with a layer of HfO₂, less this stack's. The learned potential is poor for open 4f shells, so it melted La in place of Pr, and only the DFT relaxation tells the two apart. There Pr is trivalent, with its 4f electrons held in the core, so their levels are left out of the gap.", "check_against_measurements": "This method missed its check: for six elements, differences between mean shifts were 0.32 V off, where 0.25 was allowed and predicting no change gives 0.44. That supports a large change's direction, and not its size. The other quantities are unchecked. No measured shift was compared for Pr.", "limits": "There is no silicon channel, gate metal or fixed charge, and the layer was put at the interface by hand. The potentials have no explicit long-range electrostatics. PET-MAD's energies favour large dipoles more than r²SCAN's do, so it probably exaggerates differences between layers. The slab's free faces can set its gap. The melt's height is fixed by an assumed volume for each oxide, which the added thickness mostly repeats.", "note": "This is one small glass. Its step scatters from glass to glass by 0.6 to 1.2 V, depending on the layer, so only the mean of many is a prediction. A state's shares are as our DFT code divides it among the atoms, and another division would give other shares.", "caution": "Some of these results are doubtful; see the notes after them.", "zero_of_the_shifts": "The blank only adds HfO₂ to HfO₂, which should shift nothing, yet its vacuum step lies 0.26 ± 0.05 V from that of the stack with no layer, for an unknown cause. So the zero of these shifts is unsure by about that much, and those from the blank were mostly more negative than the measured ones.", "threshold_shift_of_all_cells_V": {"mean": -0.682, "standard_error": 0.071, "cells": 128, "mean_from_the_stack_with_no_layer": -0.417}, "r2SCAN": {"vacuum_step_hafnia_less_silica_eV": -0.882, "slab_gap_eV": 3.477, "highest_filled_state_shares": {"Si": 0.0, "O": 0.95, "Hf": 0.05, "Pr": 0.0}, "lowest_empty_state_shares": {"Si": 0.0, "O": 0.51, "Hf": 0.3, "Pr": 0.18}, "threshold_shift_V": -0.913, "largest_force_left_eV_per_angstrom": 0.248, "dopants": {"Pr": {"effective_coordination_number": 5.58, "oxygen_bond_angstrom": 2.432, "share_of_its_oxygens_on_Si": 0.38, "share_of_its_oxygens_on_Hf": 0.62}}, "Si_O_Si_bridges": 43, "oxygens_on_one_Si": 10, "O_O_bonds": 0}, "structure_from_the_learned_potentials": {"cell_angstrom": [10.5, 10.5, 29.0], "elements": "Si O O Si O O Si O O O O O O O O O O O Si Si O Si O O O O Si Si O O Si O O Si Si O Si O Si Si O O O O Si Si O O O O O O O Si Si O O O Si Si Si O O Si O O O Si O O O Si O O O O Hf O O O O Hf O O O O Hf O O O O O O Hf O Hf O O Hf O O O O Hf Hf Hf Hf Hf O Hf Hf Hf Hf O Hf Hf Hf O Hf O O O O Hf O Hf O O O O O O O O O O Hf O O Hf O Hf O O O O O O Pr Pr O O Pr O O Pr O Pr Pr Pr O O O Pr", "tags": "00100110100011011001000010011011101100100111100001101101110010010111010111121121111211222212122221221222112121112122112211122111221212221122211211111111111111111111", "positions_angstrom": [[9.808, 4.388, 5.851], [6.827, 3.411, 7.645], [9.613, 6.825, 11.898], [0.954, 9.727, 6.299], [6.502, 7.398, 5.303], [4.86, 6.707, 9.783], [2.958, 4.488, 9.023], [2.878, 5.903, 8.207], [8.479, 7.658, 9.634], [0.759, 0.532, 5.313], [5.803, 4.938, 5.855], [9.678, 7.114, 7.307], [6.496, 7.06, 11.712], [1.213, 5.308, 12.275], [9.866, 4.404, 7.466], [3.013, 8.349, 9.005], [9.876, 1.456, 12.242], [4.779, 7.23, 7.14], [6.358, 0.833, 6.287], [9.297, 2.735, 11.442], [8.28, 4.0, 5.457], [10.03, 7.358, 5.744], [0.396, 3.266, 5.359], [7.738, 0.859, 7.186], [6.582, 4.896, 9.64], [0.888, 8.255, 5.618], [6.811, 3.658, 6.049], [9.582, 8.041, 10.765], [2.354, 9.909, 11.019], [4.859, 0.7, 7.003], [10.48, 4.035, 8.926], [2.684, 7.385, 11.448], [5.611, 2.301, 13.02], [3.263, 0.778, 7.437], [5.857, 3.615, 8.923], [4.898, 10.269, 10.947], [3.914, 7.117, 8.483], [10.159, 9.804, 7.321], [6.127, 3.054, 11.705], [6.037, 6.415, 6.498], [4.265, 3.652, 8.464], [9.106, 1.734, 14.865], [5.786, 2.505, 10.152], [1.568, 3.702, 8.799], [2.701, 5.803, 11.891], [0.844, 1.93, 6.164], [7.196, 6.24, 7.657], [6.655, 10.052, 5.306], [10.175, 5.834, 5.177], [3.206, 1.808, 11.598], [10.371, 5.345, 9.928], [2.39, 1.992, 6.727], [0.546, 8.193, 10.106], [3.488, 0.57, 10.637], [7.415, 8.677, 5.7], [9.039, 9.208, 11.684], [9.765, 2.907, 9.891], [3.274, 0.904, 9.048], [9.21, 0.554, 7.833], [8.287, 7.394, 8.075], [10.285, 1.233, 13.852], [6.299, 2.237, 5.442], [8.869, 8.301, 5.056], [2.11, 8.479, 10.351], [10.222, 1.77, 7.363], [9.48, 4.163, 12.174], [4.418, 5.172, 18.029], [5.942, 5.895, 10.775], [7.6, 8.695, 7.342], [8.885, 0.343, 9.379], [2.43, 9.941, 6.967], [10.287, 5.396, 11.556], [2.522, 7.593, 19.748], [9.971, 7.762, 19.655], [6.285, 5.713, 20.202], [6.251, 9.065, 23.933], [3.98, 3.338, 17.201], [2.649, 8.669, 16.898], [2.753, 9.068, 23.935], [2.482, 2.505, 18.297], [8.108, 6.499, 15.266], [6.172, 9.845, 18.466], [9.626, 8.739, 16.844], [4.498, 6.662, 21.931], [0.905, 6.05, 17.808], [4.341, 1.847, 15.618], [4.496, 2.664, 23.507], [9.749, 6.626, 23.892], [1.0, 9.387, 22.122], [2.749, 3.813, 23.944], [6.358, 0.345, 20.147], [6.247, 1.371, 23.878], [7.696, 2.509, 11.616], [2.75, 0.002, 22.401], [0.992, 1.416, 21.922], [6.252, 0.002, 22.405], [4.495, 1.412, 21.921], [5.266, 6.679, 15.742], [9.751, 0.006, 22.408], [9.751, 9.07, 23.939], [8.146, 5.912, 17.854], [4.5, 9.385, 22.116], [8.0, 1.415, 21.925], [4.501, 7.918, 23.511], [8.135, 6.605, 19.786], [6.699, 5.614, 16.414], [0.997, 2.664, 23.512], [1.118, 1.379, 19.643], [6.244, 3.813, 23.934], [0.972, 6.26, 19.777], [9.896, 6.368, 16.486], [0.869, 9.381, 16.04], [8.002, 7.918, 23.512], [10.446, 10.12, 14.252], [6.248, 5.253, 22.411], [2.748, 5.254, 22.417], [4.351, 6.352, 19.714], [4.832, 8.218, 18.946], [1.0, 7.92, 23.517], [9.748, 1.374, 23.882], [6.863, 9.772, 13.271], [2.608, 0.129, 20.296], [2.811, 4.094, 15.868], [9.75, 5.256, 22.418], [8.003, 6.664, 21.93], [9.387, 9.477, 18.739], [9.785, 0.337, 20.259], [8.009, 0.398, 18.088], [8.0, 4.138, 22.125], [8.004, 9.387, 22.119], [2.707, 5.213, 20.3], [2.75, 6.625, 23.888], [0.916, 10.191, 18.305], [2.746, 1.371, 23.873], [0.999, 4.14, 22.13], [6.253, 6.623, 23.882], [3.895, 10.368, 16.029], [10.111, 4.618, 15.792], [4.495, 4.136, 22.119], [7.998, 2.667, 23.512], [9.747, 3.815, 23.944], [2.937, 9.291, 18.868], [10.202, 2.477, 18.744], [0.996, 6.667, 21.934], [6.169, 3.666, 16.433], [3.717, 9.054, 14.519], [1.073, 2.186, 14.076], [7.583, 8.424, 19.027], [0.607, 2.814, 16.509], [8.574, 8.423, 13.889], [3.528, 5.673, 13.247], [6.013, 10.208, 16.296], [7.287, 0.073, 10.917], [3.119, 4.832, 10.632], [5.68, 4.61, 11.844], [8.065, 2.046, 19.714], [0.704, 7.456, 15.246], [4.86, 8.568, 12.701], [3.23, 2.901, 13.58], [6.777, 1.554, 15.154], [1.966, 0.552, 15.965], [9.676, 5.294, 20.29], [4.246, 0.114, 18.053], [3.036, 6.556, 15.666]]}, "structure_after_r2SCAN": {"cell_angstrom": [10.5, 10.5, 29.0], "elements": "Si O O Si O O Si O O O O O O O O O O O Si Si O Si O O O O Si Si O O Si O O Si Si O Si O Si Si O O O O Si Si O O O O O O O Si Si O O O Si Si Si O O Si O O O Si O O O Si O O O O Hf O O O O Hf O O O O Hf O O O O O O Hf O Hf O O Hf O O O O Hf Hf Hf Hf Hf O Hf Hf Hf Hf O Hf Hf Hf O Hf O O O O Hf O Hf O O O O O O O O O O Hf O O Hf O Hf O O O O O O Pr Pr O O Pr O O Pr O Pr Pr Pr O O O Pr", "tags": "00100110100011011001000010011011101100100111100001101101110010010111010111121121111211222212122221221222112121112122112211122111221212221122211211111111111111111111", "positions_angstrom": [[9.808, 4.388, 5.851], [6.827, 3.411, 7.645], [9.687, 6.947, 11.85], [0.954, 9.727, 6.299], [6.502, 7.398, 5.303], [4.845, 6.676, 9.775], [2.953, 4.488, 9.012], [2.878, 5.903, 8.207], [8.459, 7.601, 9.628], [0.759, 0.532, 5.313], [5.803, 4.938, 5.855], [9.678, 7.114, 7.307], [6.524, 6.986, 11.698], [1.205, 5.362, 12.286], [9.866, 4.404, 7.466], [3.029, 8.369, 8.965], [9.888, 1.527, 11.988], [4.779, 7.23, 7.14], [6.358, 0.833, 6.287], [9.253, 2.84, 11.322], [8.28, 4.0, 5.457], [10.03, 7.358, 5.744], [0.396, 3.266, 5.359], [7.738, 0.859, 7.186], [6.583, 4.858, 9.656], [0.888, 8.255, 5.618], [6.811, 3.658, 6.049], [9.582, 8.119, 10.673], [2.255, 9.996, 10.907], [4.859, 0.7, 7.003], [10.505, 4.102, 8.907], [2.622, 7.461, 11.372], [5.624, 2.256, 12.936], [3.263, 0.778, 7.437], [5.854, 3.598, 8.908], [4.859, 10.145, 10.969], [3.914, 7.117, 8.483], [10.159, 9.804, 7.321], [6.098, 3.041, 11.634], [6.037, 6.415, 6.498], [4.265, 3.652, 8.464], [9.217, 1.694, 14.623], [5.811, 2.445, 10.093], [1.571, 3.693, 8.771], [2.657, 5.904, 11.817], [0.844, 1.93, 6.164], [7.196, 6.24, 7.657], [6.655, 10.052, 5.306], [10.175, 5.834, 5.177], [3.297, 1.846, 11.47], [10.466, 5.413, 9.907], [2.39, 1.992, 6.727], [0.52, 8.271, 9.968], [3.506, 0.528, 10.615], [7.415, 8.677, 5.7], [8.975, 9.299, 11.521], [9.668, 3.012, 9.776], [3.339, 0.89, 9.028], [9.21, 0.554, 7.833], [8.287, 7.394, 8.075], [10.385, 1.304, 13.542], [6.299, 2.237, 5.442], [8.869, 8.301, 5.056], [2.078, 8.552, 10.272], [10.222, 1.77, 7.363], [9.426, 4.26, 12.076], [4.235, 5.462, 17.448], [5.914, 5.87, 10.761], [7.6, 8.695, 7.342], [8.863, 0.364, 9.364], [2.43, 9.941, 6.967], [10.297, 5.484, 11.528], [2.349, 7.75, 19.273], [9.841, 7.881, 18.883], [6.118, 5.887, 19.673], [6.072, 9.266, 23.401], [3.868, 3.488, 16.821], [2.553, 8.791, 16.52], [2.574, 9.269, 23.403], [2.338, 2.68, 17.895], [8.007, 6.647, 14.827], [5.989, 10.007, 18.0], [9.423, 9.064, 16.213], [4.318, 6.863, 21.399], [0.872, 6.019, 17.292], [4.258, 2.031, 15.32], [4.317, 2.866, 22.975], [9.57, 6.827, 23.36], [0.82, 9.588, 21.59], [2.57, 4.014, 23.412], [6.204, 0.554, 19.643], [6.068, 1.573, 23.346], [7.677, 2.572, 11.581], [2.571, 0.203, 21.87], [0.813, 1.618, 21.39], [6.072, 0.204, 21.873], [4.316, 1.613, 21.389], [5.172, 6.987, 15.13], [9.572, 0.207, 21.876], [9.572, 9.271, 23.408], [7.934, 6.089, 17.365], [4.321, 9.586, 21.584], [7.821, 1.617, 21.394], [4.322, 8.12, 22.98], [7.968, 6.803, 19.266], [6.519, 5.814, 15.891], [0.818, 2.865, 22.98], [0.944, 1.554, 19.153], [6.065, 4.014, 23.403], [0.826, 6.397, 19.242], [9.74, 6.405, 16.089], [0.825, 9.529, 15.64], [7.823, 8.12, 22.98], [10.613, 10.192, 13.802], [6.069, 5.454, 21.879], [2.569, 5.455, 21.885], [4.19, 6.54, 19.223], [4.678, 8.398, 18.508], [0.821, 8.122, 22.985], [9.568, 1.575, 23.35], [6.9, 9.93, 13.214], [2.426, 0.334, 19.802], [2.668, 4.211, 15.502], [9.57, 5.457, 21.886], [7.824, 6.866, 21.398], [9.208, 9.679, 18.143], [9.58, 0.499, 19.714], [7.776, 0.626, 17.477], [7.821, 4.34, 21.593], [7.825, 9.588, 21.587], [2.56, 5.37, 19.77], [2.571, 6.826, 23.356], [0.754, 10.305, 17.835], [2.566, 1.572, 23.341], [0.82, 4.341, 21.598], [6.074, 6.824, 23.35], [3.742, 10.571, 15.626], [9.813, 4.697, 15.367], [4.316, 4.337, 21.588], [7.819, 2.868, 22.98], [9.568, 4.016, 23.412], [2.793, 9.459, 18.44], [10.041, 2.627, 18.212], [0.816, 6.868, 21.402], [6.041, 3.857, 16.048], [3.362, 9.287, 14.145], [1.107, 2.344, 13.73], [7.443, 8.645, 18.567], [0.565, 2.99, 16.075], [8.714, 8.584, 13.717], [3.534, 5.788, 13.138], [5.8, 10.205, 15.868], [7.203, 0.187, 10.905], [3.064, 4.85, 10.622], [5.554, 4.563, 11.797], [7.915, 2.213, 19.184], [0.563, 7.53, 14.928], [5.035, 8.48, 12.89], [3.288, 3.092, 13.321], [6.829, 1.555, 14.964], [1.827, 0.754, 15.664], [9.503, 5.496, 19.765], [4.091, 0.312, 17.651], [2.866, 6.625, 15.442]]}, "notes_on_the_results": {"known_limit": "Where our DFT code holds a lanthanide's 4f shell in the core, it uses pslibrary's PAW files with an added f projector. That projector was set by agreement with VASP, so a repeat in VASP isn't wholly independent. "}, "run_times": ["melt and quench of 2 cells with the learned potential PET-MAD, 64 runs (164 atoms): 1,977 to 4,476 s each on 4 vCPUs (AMD EPYC, Intel Xeon).", "r²SCAN relaxation in our DFT code, 128 runs (164 atoms): 141 to 1,120 s each on 16 vCPUs (AMD EPYC, Intel Xeon).", "HSE06 single point in our DFT code, 4 runs (164 atoms): 504 to 854 s each on 16 vCPUs (AMD EPYC, Intel Xeon)."]}